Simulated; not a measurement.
{"formula": "Ag5S2F", "space_group": "Cm", "property": "plasma frequency and Fermi velocity", "method": {"name": "r²SCAN", "program": "The DFT code and BoltzTraP2 26.3.1", "known_error": "In our tests on 28 metals, its plasma frequencies missed the measured ones by 13% in the median and were mostly too high, most of all in the magnets Fe and FeSn, at 1.7 and 2.6 times the measured."}, "notes": ["BoltzTraP2 interpolated the bands from 1212 irreducible k-points. The sums over the Fermi surface are at 300 K, without spin–orbit coupling. The plasma frequency is Drude's, unscreened. All electrons are taken to have one mean free path λ, which isn't calculated. Correlations that make electrons heavier are left out.", "The remaining notes are on the crystal's structure and ground state.", "r²SCAN puts Cu's and Ag's filled d levels too high, so such a compound's gap is typically 0.6 to 1.1 eV too narrow, and can close."], "caution": "Some of these results are doubtful; see the notes after them.", "structure": {"cell": {"a": 8.487, "b": 8.921, "c": 3.942, "beta": 107.25}, "sites": [["Ag", "2a", 0, 0, 0], ["Ag", "2a", 0.2872, 0, 0.6087], ["Ag", "2a", 0.6371, 0, 0.8127], ["Ag", "4b", 0.441, 0.2104, 0.2482], ["S", "4b", 0.1516, 0.2246, 0.8354], ["F", "2a", 0.8361, 0, 0.3903]], "relaxed_in": "r²SCAN", "starting_structure": "a calculated one from the Alexandria database"}, "values": {"plasma_frequency_eV": 0.74, "rms_fermi_velocity_1e5_m_per_s": 2.25, "resistivity_times_mean_free_path_1e-16_ohm_m2": 226, "lowest_plasma_frequency_eV": 0.68, "highest_plasma_frequency_eV": 0.81, "resistivity_times_mean_free_path_along_best_axis_1e-16_ohm_m2": 199, "resistivity_times_mean_free_path_along_worst_axis_1e-16_ohm_m2": 244}, "ground_state": {"method": "r²SCAN", "program": "dft", "energy_above_hull_meV_per_atom": 46, "magnetic_order": "none"}, "notes_on_the_results": {"notes": ["The plasma frequency is 0.81 eV along b, 0.74 normal to the bc plane and 0.68 along c, with a root mean square of 0.74. On their own k-mesh, these sums have 0.074 states per eV and atom at the Fermi level.", "The resistivity times λ is 199 × 10⁻¹⁶ Ω m² along b, 239 at 10° from c and 244 at 10° from the normal to the bc plane, with a harmonic mean of 226.", "In this method it has few carriers, whose number rests on a slight overlap of the bands, so these figures are only rough."]}, "run_times": {"this_property": ["r²SCAN single point with band energies, 5 runs (8 atoms, 352 k-points): from 14 s (bands at 172 k-points) to 35 s (bands at 1,212 k-points) on 16 vCPUs (AMD EPYC), summing to 1.8 min.", "BoltzTraP2, band interpolation and Boltzmann transport, 3 runs (8 atoms, 3 bands): from 3 s (172 irreducible k-points) to 9 s (1,212 irreducible k-points) on 4 vCPUs (AMD EPYC), summing to 16 s.", "Together these used 30 vCPU-minutes."]}}